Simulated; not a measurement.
{"formula": "Ca2Ni12As7", "space_group": "P-6", "property": "electric field gradients and quadrupole couplings", "method": {"name": "r²SCAN", "program": "our DFT code", "known_error": "In our tests on 74 crystals, 83 quadrupole couplings of various elements lay typically 10% from the measured ones, and within 25% four times in five, though small ones can be far off."}, "notes": ["The gradients are for atoms at rest. Vzz is the tensor's principal value of largest size. A coupling is the size of eQVzz/h, for the isotope's tabulated quadrupole moment Q (Stone, IAEA, INDC(NDS)-0833, 2021). A site's number counts its element's sites in the structure's order.", "The gradient at Ni1, Ni2, Ni3 and Ni4 is less sure than the known error says. In our repeats of gradients over 0.3 × 10²¹ V/m² that passed our other checks, our DFT code's and VASP's sizes differed by over a quarter at 17 of 48 sites of Ni and 12 of 44 of Ir, against 4% of all others."], "values": {"sites": {"Ca1": {"Vzz_1e21_V_per_m2": 0.08, "asymmetry": 0.0, "isotope": "43Ca", "quadrupole_coupling_size_MHz": 0.082, "highest_NQR_line_MHz": 0.018}, "Ca2": {"Vzz_1e21_V_per_m2": -0.34, "asymmetry": 0.0, "isotope": "43Ca", "quadrupole_coupling_size_MHz": 0.34, "highest_NQR_line_MHz": 0.073}, "Ni1": {"Vzz_1e21_V_per_m2": 2.53, "asymmetry": 0.33, "isotope": "61Ni", "quadrupole_coupling_size_MHz": 9.92, "highest_NQR_line_MHz": 5.05}, "Ni2": {"Vzz_1e21_V_per_m2": 1.68, "asymmetry": 0.03, "isotope": "61Ni", "quadrupole_coupling_size_MHz": 6.6, "highest_NQR_line_MHz": 3.3}, "Ni3": {"Vzz_1e21_V_per_m2": 1.46, "asymmetry": 0.04, "isotope": "61Ni", "quadrupole_coupling_size_MHz": 5.7, "highest_NQR_line_MHz": 2.85}, "Ni4": {"Vzz_1e21_V_per_m2": 1.33, "asymmetry": 0.25, "isotope": "61Ni", "quadrupole_coupling_size_MHz": 5.22, "highest_NQR_line_MHz": 2.64}, "As1": {"Vzz_1e21_V_per_m2": 5.95, "asymmetry": 0.0, "Vzz_axis": "along c", "isotope": "75As", "quadrupole_coupling_size_MHz": 44.8, "highest_NQR_line_MHz": 22.4}, "As2": {"Vzz_1e21_V_per_m2": -6.11, "asymmetry": 0.29, "Vzz_axis": "at right angles to c", "isotope": "75As", "quadrupole_coupling_size_MHz": 45.9, "highest_NQR_line_MHz": 23.3}, "As3": {"Vzz_1e21_V_per_m2": 2.54, "asymmetry": 0.61, "Vzz_axis": "at right angles to c (towards a neighbouring Ni)", "isotope": "75As", "quadrupole_coupling_size_MHz": 19.1, "highest_NQR_line_MHz": 10.1}}}, "structure": {"cell": {"a": 9.328, "c": 3.798}, "sites": [["Ca", "1a", 0, 0, 0], ["Ca", "1d", "1/3", "2/3", 0.5], ["Ni", "3j", 0.1015, 0.3886, 0], ["Ni", "3j", 0.3881, 0.2073, 0], ["Ni", "3k", 0.0422, 0.7574, 0.5], ["Ni", "3k", 0.5535, 0.1254, 0.5], ["As", "1e", "2/3", "1/3", 0], ["As", "3j", 0.0723, 0.6231, 0], ["As", "3k", 0.2623, 0.0356, 0.5]], "relaxed_in": "r²SCAN", "starting_structure": "a calculated one from the Materials Project"}, "ground_state": {"method": "r²SCAN", "program": "our DFT code", "energy_above_hull_meV_per_atom": 9, "magnetic_order": "none"}, "notes_on_the_results": {"notes": ["By Löwdin's projections, As1's p orbital along the axis of Vzz holds 1.29 electrons, and the two across it 1.26 each on average; As2's p orbital along the axis of Vzz holds 1.35 electrons, and the two across it 1.29 each on average; As3's p orbital along the axis of Vzz holds 1.30 electrons, and the two across it 1.34 each on average. These counts move charge from anions to cations, so they compare only between sites with like neighbours, and to about 0.03 electron. In our tests an imbalance of under 0.2 electron followed the gradient poorly.", "At Ca1, Ca2, Ni1, Ni2, Ni3 and Ni4, a coarser mesh of k-points may change the gradient by up to a quarter, or by 0.04 × 10²¹ V/m² where it is small."]}, "run_times": {"this_property": ["Our DFT code, r²SCAN single point with electric field gradients, 2 runs (21 atoms): 40 s (351 k-points) and 76 s (833 k-points) on 16 vCPUs (AMD EPYC).", "Our DFT code, r²SCAN single point (21 atoms, 351 k-points): 55 s on 16 vCPUs (AMD EPYC).", "Together these used 46 vCPU-minutes."]}}